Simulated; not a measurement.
{"formula": "WMoSeS3", "space_group": "P-6m2", "property": "dielectric response", "method": {"name": "r²SCAN perturbation theory for the field, and r²SCAN+rVV10 finite displacements for the vibrations, at 0 K", "program": "dft", "known_error": "In our tests against measurements, in r²SCAN, electronic permittivities over 5, in transition metals' compounds, were typically 16% too high (12 crystals), and static ones under 20 in those compounds were 13% off (10, mostly measured at room temperature)."}, "notes": ["In our tests on crystals that have gaps under 1.5 eV and no Pb or Bi, the electronic permittivity was up to 40% off.", "The indices and the reflectance, at normal incidence, hold well below the gap and above the vibrations, and the polarisability is by Clausius and Mossotti's relation. A single permittivity is a mean over directions, and the single index and the reflectance follow from the mean electronic permittivity. The principal indices are listed lowest first, and the birefringence is their spread.", "Tensors have x along a and y in the plane of a and b, and a Born tensor is that of the atom at its site's listed position, with a row for each direction of the field. An element's sites are numbered in the structure's order.", "The listed frequencies are harmonic, at Γ and transverse, with each degenerate set given once. Stability away from Γ wasn't calculated.", "The static permittivity is for a cell that keeps its shape, so it leaves out any part from a piezoelectric strain.", "The values leave out spin–orbit coupling."], "caution": "Some of these results are doubtful; see the notes after them.", "values": {"static_permittivity": 11.6, "electronic_permittivity": 11.5, "ionic_permittivity": 0.12, "refractive_index": 3.4, "principal_refractive_indices": [2.412, 3.792, 3.792], "birefringence": 1.381, "reflectance_below_the_gap": 0.297, "electronic_polarisability_Å3_per_formula_unit": 20.8, "static_permittivity_tensor": [[14.5, 0, 0], [0, 14.5, 0], [0, 0, 5.84]], "electronic_permittivity_tensor": [[14.4, 0, 0], [0, 14.4, 0], [0, 0, 5.82]], "born_charges_e": [{"site": "W", "mean": -0.39}, {"site": "Mo1", "mean": -0.73, "tensor": [[-0.84, 0, 0], [0, -0.84, 0], [0, 0, -0.5]]}, {"site": "Mo2", "mean": -1.34, "tensor": [[-1.74, 0, 0], [0, -1.74, 0], [0, 0, -0.54]]}, {"site": "Se", "mean": 0.67, "tensor": [[0.87, 0, 0], [0, 0.87, 0], [0, 0, 0.26]]}, {"site": "S1", "mean": 0.37, "tensor": [[0.42, 0, 0], [0, 0.42, 0], [0, 0, 0.27]]}, {"site": "S2", "mean": 0.19, "tensor": [[0.2, 0, 0], [0, 0.2, 0], [0, 0, 0.17]]}, {"site": "S3", "mean": 0.2, "tensor": [[0.19, 0, 0], [0, 0.19, 0], [0, 0, 0.22]]}], "infrared_active_frequencies_cm-1": [19, 27, 33, 47, 294, 295, 351, 363, 379, 422, 434, 468], "permittivity_that_each_adds": [0.0, 0.0, 0.0, 0.0, 0.0, 0.09, 0.01, 0.0, 0.02, 0.0, 0.0, 0.0], "other_optical_frequencies_cm-1": [18, 31, 172, 248, 283, 294, 351, 411, 422, 435], "highest_polar_longitudinal_frequency_cm-1": 468}, "structure": {"cell": {"a": 3.201, "c": 25.282}, "sites": [["W", "2g", 0, 0, 0.2455], ["Mo", "1c", "1/3", "2/3", 0], ["Mo", "1d", "1/3", "2/3", 0.5], ["Se", "2g", 0, 0, 0.433], ["S", "2g", 0, 0, 0.0612], ["S", "2h", "1/3", "2/3", 0.1841], ["S", "2h", "1/3", "2/3", 0.3069]], "relaxed_in": "r²SCAN+rVV10", "starting_structure": "a calculated one from the Alexandria database"}, "ground_state": {"method": "r²SCAN+rVV10", "program": "dft", "energy_above_hull_meV_per_atom": 10, "magnetic_order": "none"}, "notes_on_the_results": {"notes": ["The least direct gap is only 0.97 eV in r²SCAN+rVV10, whose gaps are usually too narrow, so the electronic permittivity and the figures that grow with it may be too large. In our tests r²SCAN's ε∞ was 7% above measurement in GaAs, but 29% in Cu₂O, whose band edge has d states.", "Of the 0.12 that the ions add to the mean permittivity, 0.09 comes from the vibration at 295 cm⁻¹ (kinetic energy 62% Mo and 38% Se) and 0.02 from that at 379 cm⁻¹ (60% S and 40% Mo). The polar vibrations' mean frequency, weighted by what each adds and taken over inverse squares, is 313 cm⁻¹. That leaves out those under 295 cm⁻¹, which together add under 0.01.", "The lowest optical vibration's kinetic energy is 74% W and 26% S, and the highest one's 61% S and 39% Mo.", "The lowest frequency is too near zero to tell whether the crystal would distort, since for such a vibration a real one under 20 cm⁻¹ can't be told from an imaginary one.", "The remaining notes are on the crystal's structure and ground state.", "The crystal's relaxation began in space group P3m1 with 12 atoms in the primitive cell, and ended within 0.03 Å of the higher symmetry of space group P-6m2.", "At its size, the gap in r²SCAN+rVV10 is typically 20 to 40% too narrow, by our tests, and can be under half the real one."]}, "run_times": {"this_property": ["r²SCAN+rVV10 finite-difference Γ-point phonons with their ground state (12 atoms, 200 k-points): 5.3 min on 16 vCPUs (Intel Xeon).", "r²SCAN DFPT permittivity and Born charges with their ground state (12 atoms, 200 k-points, further k-points of its own for the field's response): 70 s on 16 vCPUs (Intel Xeon).", "Together these used 1.7 vCPU-hours."]}}